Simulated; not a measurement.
{"formula": "GaSb", "crystal": "GaSb", "space_group": "F-43m", "property": "how much a point defect lowers the lattice thermal conductivity", "of": {"defect": "Al between the atoms", "charge": 1, "unpaired_electrons": 0, "masses_amu": {"Al": 27.0}, "1e20_per_cm3_as_percent_of_the_atoms": 0.29}, "series": ["Defects between the atoms in GaSb, at a charge of +1, as scatterers of heat", "Al between the atoms in GaSb, at each charge, as a scatterer of heat", "Al between the atoms in different crystals, at a charge of +1, as a scatterer of heat"], "method": {"programs": "VASP 6.6.1 for the forces, phono3py 4.13 for three-phonon scattering and the Boltzmann equation, FourPhonon 1.3 for four-phonon scattering, and our own scripts for the sum over the three lowest branches, isotope scattering (by Tamura's formula), relaxations, force constants and T-matrix", "steps": ["The defect's spin and starting structure were taken from a separate search of ours in VASP, among several structures. ", "It was relaxed in r²SCAN in supercells of 64 and 216 sites, and from r²SCAN's structure in HSE06 and in PBEsol in 64, each at that method's own lattice constants, in a uniform background charge. Since one k-point can distort a defect in the small supercell, r²SCAN relaxed it there with 4 symmetric ones, and the force that one alone then leaves was taken out of the other two methods' relaxations. Its distances and stretching constants are given for the large supercell in r²SCAN, and for the small one in the other two.", "In each of those, force constants were calculated for the guest and its first neighbours, and for any far-moved or spin-bearing atoms and their neighbours, by moves of ±0.02 Å, with symmetry used for equivalent atoms. HSE06 and PBEsol take the change from the small supercell to the large one from r²SCAN. Further out, to about 12 Å, the change in the force constants comes from the defect's strain and the pure crystal's third-order constants.", "Each phonon's rate of scattering is the T-matrix's, which holds to all orders for one defect in an endless crystal (after Mingo and others, 2010). It's averaged over the defect's orientations, multiplied by the concentration, and added to the phonon's other rates. A rate that is given for a frequency is a weighted mean over the phonons within about 12% of it, each scaled to it as the fourth power (or within about 20% and as the square, for the pure crystal's). So near a sharp resonance it can be far from the rate at that very frequency. Mass and bonds interfere, so their separate parts don't add up to the whole. A resonance here is a frequency at which one scattering channel's phase shift rises through an odd multiple of π/2, where that channel scatters as strongly as it can. It may be sharp or very broad, and is counted only if the shift goes on by at least 0.1π before it falls back. The shifts are found with the crystal's spectrum smoothed over about 0.2% of its highest frequency, so a resonance that needs a sharper feature of that spectrum, such as a flat band's edge, isn't counted. In 200 tests on coarser grids of frequencies and wavevectors, 96% gave the same result within 3%. In the others the lowest resonance moved by up to 60%, or was found on only one grid.", "The pure crystal was relaxed in each method, at 0 K and with no thermal expansion. HSE06's was relaxed in r²SCAN with the hybrid's change in the forces and stress added, as found in a supercell of 64 atoms.", "Its harmonic force constants come from moving each atom by ±0.02 Å, in r²SCAN in a supercell of 216 atoms. HSE06's and PBEsol's are those, plus the method's own difference from r²SCAN in 64 atoms. Each supercell has one k-point, away from Γ, and a cutoff of 420 eV. The host's Ga has its d shell in the PAW core. The dipoles' long-range part has VASP's Born charges in PBEsol, and the electronic permittivity in r²SCAN from our DFT code. It's multiplied by 1.07 in HSE06 and 0.92 in PBEsol, as fitted to their distant force constants.", "Its third- and fourth-order constants were fitted to the forces in small, randomly shaken supercells, in r²SCAN and in PBEsol. HSE06 has no fit of its own. It takes r²SCAN's, with the third order multiplied by 1.07, the ratio of the two methods' cubic forces in one shaken supercell.", "The conductivity is the lattice's alone, with three-phonon, four-phonon and natural isotope scattering, and is a mean over directions unless one is named. Relaxation times were summed over a mesh of 29,791 wavevectors, except in the three lowest branches, which our own script summed over 6,000 distinct ones that crowd towards Γ. There the three- and four-phonon rates are interpolated, with the three-phonon ones near Γ calculated on meshes two and four times as fine. For longer waves than were calculated, both are taken to fall as the square of the frequency. What the full solution of the Boltzmann equation adds to the relaxation times' result was taken from a mesh of 9,261 wavevectors, and the tunnelling between branches was added."], "known_error": "This method missed our pass mark against measurements at 300 K. For 11 impurities that give few free carriers, r²SCAN's added thermal resistivity is typically off by a factor of 1.6, either way, where the mark was 1.5. The worst three are off by 2.5 to 3, and the conductivity itself typically by 22%. Of 21 pairs of their samples that differ clearly, 15 are in the right order. A twelfth impurity gave no result. No interstitial is in that check. It's much worse for dopants that give free carriers. For five in Si, 3C-SiC and GaN, the measured added resistivity is typically four times r²SCAN's, and can be far more, probably because the carriers' own scattering is left out. So these values aren't those of a crystal with that many free carriers. The change in the force constants is cut off beyond the nearest atoms, in every method alike. Against r²SCAN's own forces for a frozen sound wave, on ten dopants, that put the bonds' part of the scattering off by about 10% in the middle of the acoustic band, and by a typical factor of 1.5 (2.7 at worst) at the lowest frequencies tested, either way. Against published calculations of 12 defects, r²SCAN's added resistivity is within 40% for nine. For three shallow dopants it's about two to four times smaller than theirs, which we haven't explained."}, "structure": {"host": {"sites_in_r²SCAN": [["Ga", "4a", 0.0, 0.0, 0.0], ["Sb", "4c", 0.25, 0.25, 0.25]], "starting_structure": "a calculated one from the Materials Project"}, "the_guest's_place_in_r²SCAN_as_fractions_of_the_cell": [0.251, 0.251, 0.749], "nearby_atoms_in_r²SCAN_in_Å_from_the_guest_with_x_along_a_and_y_in_the_plane_of_a_and_b": [["Al", 0.0, 0.0, 0.0], ["Ga", 1.61, 1.61, 1.62], ["Ga", -1.62, 1.61, -1.61], ["Ga", 1.61, -1.62, -1.61], ["Ga", -1.61, -1.61, 1.62], ["Sb", 0.0, 3.09, 0.0], ["Sb", 3.09, 0.0, 0.0], ["Sb", 0.0, 0.0, -3.09], ["Sb", 0.0, 0.0, 3.1], ["Sb", -3.1, 0.0, 0.01], ["Sb", 0.0, -3.1, 0.01]]}, "notes": {"on all the methods": ["These values are for this defect alone, spread at random, with no clusters or precipitates. The higher concentrations may be far more than the crystal can dissolve.", "A charged defect comes with free carriers or with other defects that balance its charge, and their own scattering is left out, as is any heat that carriers conduct. For a shallow dopant, the free carriers can scatter more than the dopant does.", "The charge's pull on the ions is included only within the supercell. In 16 tests in r²SCAN, carrying it on to 11 Å by Coulomb's law typically raised the added resistivity by about 10% (from −4 to +21%), so it's probably a little low here, unless other charges screen that pull. The rates at the lowest frequencies typically rose by half, and at most nearly threefold, while some others fell. In 56 more tests it moved the lowest resonance by over 10% in about a tenth, and at most by a factor of two.", "Spin–orbit coupling is left out.", "In r²SCAN, the added resistivity at 1e20 per cm³ changes by 1.4% without the finest mesh of wavevectors, by relaxation times.", "In the small supercell, one k-point leaves a force of up to 0.12 eV/Å in r²SCAN on the structure that was relaxed with several. So the defect feels its periodic images strongly there, and the other methods' differences from r²SCAN are less sure.", "The pure crystal's band gap closes, or nearly so, at Γ in PBEsol. The supercells' k-points avoid Γ, and have a gap.", "The pure crystal's own force constants and scattering rates were calculated once beforehand, in 258 core-hours, which the runs below leave out.", "VASP prints its BRMIX warning once in a charged cell's first, rough run, since that starts from neutral atoms' density. That one is harmless."]}, "run_times": ["r²SCAN relaxation in VASP, 2 runs (65 to 217 atoms): 448 to 1,760 s each on 32 vCPUs (Intel Xeon).", "r²SCAN relaxation in VASP (65 atoms): 77 s on 16 vCPUs (AMD EPYC).", "r²SCAN force constants in VASP (65 atoms): 809 s on 16 vCPUs (AMD EPYC).", "the change in the force constants, and the supercell's stability, 4 runs: 2 s each on 4 vCPUs (AMD EPYC, Intel Xeon).", "r²SCAN force constants in VASP, 3 runs (217 atoms): 1,430 to 4,054 s each on 32 vCPUs (AMD EPYC, Intel Xeon).", "the T-matrix, and the Boltzmann equation in phono3py, 3 runs: 378 to 445 s each on 16 vCPUs (AMD EPYC).", "the scattering's phase shifts, for any resonances, 3 runs: 68 to 80 s each on 16 vCPUs (AMD EPYC, Intel Xeon).", "HSE06 relaxation in VASP (65 atoms): 338 s on 16 vCPUs (AMD EPYC).", "HSE06 force constants in VASP (65 atoms): 1,660 s on 16 vCPUs (AMD EPYC).", "PBEsol relaxation in VASP (65 atoms): 82 s on 16 vCPUs (Intel Xeon).", "PBEsol force constants in VASP (65 atoms): 315 s on 16 vCPUs (AMD EPYC)."]}